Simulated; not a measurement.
{"formula": "HoOsB2", "space_group": "Pnma", "property": "plasma frequency and Fermi velocity", "method": {"name": "r²SCAN", "program": "Our DFT code and BoltzTraP2 26.3.1", "known_error": "In our tests on 28 metals, its plasma frequencies missed the measured ones by 13% in the median and were mostly too high, most of all in the magnets Fe and FeSn, at 1.7 and 2.6 times the measured."}, "notes": ["BoltzTraP2 interpolated the bands from 462 irreducible k-points. The sums over the Fermi surface are at 300 K, without spin–orbit coupling. The plasma frequency is Drude's, unscreened. All electrons are taken to have one mean free path λ, which isn't calculated. Correlations that make electrons heavier are left out.", "The remaining notes are on the crystal's structure and ground state.", "Ho is calculated as trivalent, with its 4f electrons held in the core, so their moment and levels are left out. Its PAW file is pslibrary's, regenerated with an added f projector that was set by agreement with VASP.", "The ground state's values with spin–orbit coupling are our DFT code's without it, plus the changes that VASP finds in r²SCAN, since our DFT code can't add it with our PAW files that hold 4f electrons in the core."], "structure": {"cell": {"a": 5.851, "b": 5.284, "c": 6.346}, "sites": [["Ho", "4c", 0.0093, 0.25, 0.1653], ["Os", "4c", 0.1771, 0.25, 0.6807], ["B", "8d", 0.1378, 0.582, 0.4605]], "relaxed_in": "r²SCAN", "starting_structure": "a calculated one from the Materials Project"}, "values": {"plasma_frequency_eV": 1.88, "rms_fermi_velocity_1e5_m_per_s": 2.17, "resistivity_times_mean_free_path_1e-16_ohm_m2": 32.5, "lowest_plasma_frequency_eV": 1.7, "highest_plasma_frequency_eV": 2.06, "resistivity_times_mean_free_path_along_best_axis_1e-16_ohm_m2": 28.7, "resistivity_times_mean_free_path_along_worst_axis_1e-16_ohm_m2": 36.7}, "ground_state": {"method": "r²SCAN", "program": "our DFT code", "energy_above_hull_meV_per_atom": 0, "magnetic_order_without_4f_moments": "none"}, "notes_on_the_results": {"notes": ["The plasma frequency is 2.06 eV along a, 1.87 along b and 1.70 along c, with a root mean square of 1.88. On their own k-mesh, these sums have 0.35 states per eV and atom at the Fermi level.", "The resistivity times λ is 28.7 × 10⁻¹⁶ Ω m² along a, 33.1 along b and 36.7 along c, with a harmonic mean of 32.5."]}, "run_times": {"this_property": ["Our DFT code, r²SCAN single point with band energies, 5 runs (16 atoms, 240 k-points): from 9 s (bands at 84 k-points) to 17 s (bands at 462 k-points) on 16 vCPUs (AMD EPYC), summing to 63 s.", "BoltzTraP2, band interpolation and Boltzmann transport, 3 runs (16 atoms, 4 bands): from 3 s (84 irreducible k-points) to 3 s (462 irreducible k-points) on 4 vCPUs (AMD EPYC), summing to 9 s.", "Together these used 17 vCPU-minutes."]}}